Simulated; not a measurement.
{"formula": "BiRuO4", "space_group": "Pc", "property": "Mössbauer parameters", "of": {"nucleus": "99Ru"}, "method": {"name": "r²SCAN", "program": "dft", "known_error": "In our tests its isomer shifts missed 11 measured ones by 0.06 mm/s on average, of a range of 1.9."}, "notes": ["The parameters are for atoms at rest. Velocities are for the γ ray of 89.4 keV. The coupling is eQVzz, for the excited level's tabulated quadrupole moment Q of +231 mb (Stone, IAEA, INDC(NDS)-0833, 2021).", "The hyperfine field rests on the calculated magnetic order, leaves out its orbital and dipolar parts, which can be as large, and isn't given as a value. In our tests on two oxides, with parallel spins, it was 0.9 and 2.9 times the measured one.", "The isomer shift is against Ru metal, from the density at the nucleus by a straight line that is fitted to the measured shifts of 11 sites. Four of those are complex ions, which we calculated in salts of our own choice. We haven't compared this nucleus's calculated couplings with measured ones.", "Spin–orbit coupling is left out, which can move the gradients at and beside Bi. In our tests it moved some heavy elements' by next to nothing, and Bi's in Bi₂Se₃ by over half.", "The gradients are those of the magnetic state, whose order, uneven filling of the orbitals or slight distortion can give a site a gradient or an asymmetry that the structure's symmetry forbids.", "The gradient at Ru depends on how its open d shell is filled, which spin–orbit coupling, left out here, can change. In our tests on four salts of Fe with nearly degenerate d orbitals, the splittings were mostly 1.6 to 3 times too large.", "The remaining notes are on the crystal's structure and ground state.", "The magnetic orders were compared without spin–orbit coupling, which is strong on Ru, and can change which is lowest.", "r²SCAN can choose the wrong magnetic order, or give one to a crystal that really has none."], "caution": "The crystal's structure or ground state is in some doubt; see the notes after the results.", "structure": {"cell": {"a": 5.62, "b": 5.041, "c": 5.48, "beta": 102.64}, "sites": [["Bi", "2a", 0, 0.2203, 0], ["Ru", "2a", 0.4459, 0.2597, 0.5354], ["O", "2a", 0.1081, 0.3727, 0.4154], ["O", "2a", 0.3057, 0.0336, 0.7803], ["O", "2a", 0.5471, 0.4771, 0.2892], ["O", "2a", 0.7439, 0.083, 0.6356]], "relaxed_in": "r²SCAN", "starting_structure": "a calculated one from the Alexandria database"}, "values": {"sites": {"Ru": {"isomer_shift_mm_per_s": -0.05, "quadrupole_coupling_mm_per_s": -0.87, "Vzz_1e21_V_per_m2": -11.2, "asymmetry": 0.04, "Vzz_axis": "towards a neighbouring O", "contact_hyperfine_field_T": null}}}, "ground_state": {"method": "r²SCAN", "program": "dft", "energy_above_hull_meV_per_atom": 67, "magnetic_order": "antiferromagnetic"}, "notes_on_the_results": {"notes": ["At Ru the calculation gives a contact hyperfine field of size 37.9 T.", "By Löwdin's projections, Ru's d orbitals hold 6.03 electrons, and dxy + dx²−y² − (dxz + dyz)/2 − dz² is −0.04, with z along the axis of Vzz. These counts move charge from anions to cations, so they compare only between sites with like neighbours, and to about 0.03 electron. A positive imbalance makes Vzz more positive, but uneven p orbitals, which aren't counted, often outweigh it.", "The remaining notes are on the crystal's structure and ground state.", "The crystal's relaxation began in space group P2_1/c with 12 atoms in the primitive cell, and didn't keep that symmetry.", "The crystal lies 67 meV per atom above another structure of this formula, one from Alexandria in space group P2_1/c.", "The pattern of the opposed spins is in doubt, since the order that was lowest in rougher runs seems to lack a change of structure by which the ground state gained.", "Without a U, the gap in r²SCAN of a compound with moments on an open d shell can be several times too narrow."]}, "run_times": {"this_property": ["r²SCAN single point with electric field gradients (24 atoms, 320 k-points, spin-polarised): 73 s on 16 vCPUs (AMD EPYC).", "r²SCAN single point (24 atoms, 320 k-points, spin-polarised): 1.7 min on 16 vCPUs (AMD EPYC).", "Together these used 46 vCPU-minutes."]}}